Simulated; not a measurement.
{"formula": "Ca2AgSb", "space_group": "P4/mmm", "property": "Mössbauer parameters", "of": {"nucleus": "121Sb"}, "method": {"name": "r²SCAN+rVV10", "program": "dft", "known_error": "In our tests its isomer shifts missed 16 measured ones by 0.5 mm/s on average, and its quadrupole couplings missed 83 measured ones of various elements, three of them Sb's, by 10% in the median."}, "notes": ["The parameters are for atoms at rest. Velocities are for the γ ray of 37.13 keV. The coupling is eQVzz, for the ground level's tabulated quadrupole moment Q of −543 mb (Stone, IAEA, INDC(NDS)-0833, 2021).", "The isomer shift is against InSb, from the density at the nucleus by a straight line that is fitted to the measured shifts of 16 sites. In our tests that line put InSb itself at +0.47 mm/s, and not at zero. How well it ranks similar crystals hasn't been tested.", "Spin–orbit coupling is left out, which can move the gradients at and beside Sb. In our tests it moved some heavy elements' by next to nothing, and Bi's in Bi₂Se₃ by over half."], "values": {"sites": {"Sb": {"isomer_shift_mm_per_s": 0.81, "quadrupole_coupling_mm_per_s": 6.53, "Vzz_1e21_V_per_m2": -14.9, "asymmetry": 0, "Vzz_axis": "along c"}}}, "structure": {"cell": {"a": 5.091, "c": 4.028}, "sites": [["Ca", "2e", 0, 0.5, 0.5], ["Ag", "1a", 0, 0, 0], ["Sb", "1c", 0.5, 0.5, 0]], "relaxed_in": "r²SCAN+rVV10", "starting_structure": "a calculated one from the Alexandria database"}, "ground_state": {"method": "r²SCAN+rVV10", "program": "dft", "energy_above_hull_meV_per_atom": 137, "magnetic_order": "none"}, "notes_on_the_results": {"notes": ["By Löwdin's projections, Sb's valence shell holds 1.59 s and 4.12 p electrons, of which the p orbital along the axis of Vzz holds 1.41 electrons, and the two across it 1.36 each on average. These counts move charge from anions to cations, so they compare only between sites with like neighbours, and to about 0.03 electron. In our tests an imbalance of under 0.2 electron followed the gradient poorly. In a few test crystals an s electron was worth about −19 mm/s of shift, and a p electron +1.", "The remaining notes are on the crystal's structure and ground state.", "Another structure of this formula, one built by analogy with a form of Ca₂AuSb, in space group Fm-3m, lies 31 meV per atom below the crystal."]}, "run_times": {"this_property": ["r²SCAN+rVV10 single point with electric field gradients, 2 runs (4 atoms): 13 s (3,584 k-points) and 27 s (9,196 k-points) on 16 vCPUs (Intel Xeon).", "r²SCAN+rVV10 single point (4 atoms, 1,944 k-points): 29 s on 4 vCPUs (Intel Xeon).", "Together these used 13 vCPU-minutes."]}}